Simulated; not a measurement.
{"formula": "WFeCo2", "space_group": "P4/mmm", "property": "electric field gradients and quadrupole couplings", "method": {"name": "r²SCAN", "program": "dft", "known_error": "In our tests on 74 crystals, none a known magnet or with a U, 83 quadrupole couplings lay typically 10% from the measured ones, but small ones can be far off, and in four salts with nearly degenerate d orbitals Fe's Mössbauer splittings were mostly 1.6 to 3 times too large."}, "notes": ["The gradients are for atoms at rest. Vzz is the tensor's principal value of largest size. A coupling is the size of eQVzz/h, for the isotope's tabulated quadrupole moment Q (Stone, IAEA, INDC(NDS)-0833, 2021).", "Spin–orbit coupling is left out, which can move the gradients at and beside W. In our tests it moved some heavy elements' by next to nothing, and Bi's in Bi₂Se₃ by over half.", "We haven't compared a gradient at W with measurement, so the known error doesn't cover it.", "The gradients are those of the magnetic state, whose order, uneven filling of the orbitals or slight distortion can give a site a gradient or an asymmetry that the structure's symmetry forbids. Where it makes a site's atoms differ, the largest is given. An NQR line leaves out the hyperfine field of that order, which would split it.", "The remaining notes are on the crystal's structure and ground state.", "r²SCAN puts the magnetic metals Cr, Fe and Co too low in energy beside many of their compounds, so one that has been made can seem unstable, most of all where that element is among its competing phases.", "r²SCAN can give a metal moments that are too large, or that the real one lacks, and can choose the wrong order."], "caution": "Some of these results are doubtful; see the notes after them.", "values": {"sites": {"W": {"Vzz_1e21_V_per_m2": 1.61, "asymmetry": 0.0}, "Fe": {"Vzz_1e21_V_per_m2": 2.83, "asymmetry": 0.0}, "Co": {"Vzz_1e21_V_per_m2": 0.62, "asymmetry": 0.43, "Vzz_axis": "at right angles to c", "isotope": "59Co", "quadrupole_coupling_size_MHz": 6.34, "highest_NQR_line_MHz": 1.33}}}, "structure": {"cell": {"a": 3.624, "c": 3.535}, "sites": [["W", "1a", 0, 0, 0], ["Fe", "1c", 0.5, 0.5, 0], ["Co", "2e", 0, 0.5, 0.5]], "relaxed_in": "r²SCAN", "starting_structure": "a calculated one from the Alexandria database"}, "ground_state": {"method": "r²SCAN", "program": "dft", "energy_above_hull_meV_per_atom": 296, "magnetic_order": "ferromagnetic"}, "notes_on_the_results": {"notes": ["By Löwdin's projections, Co's d orbitals hold 7.90 electrons, and dxy + dx²−y² − (dxz + dyz)/2 − dz² is +0.04, with z along the axis of Vzz. These counts move charge from anions to cations, so they compare only between sites with like neighbours, and to about 0.03 electron. A positive imbalance makes Vzz more positive, but uneven p orbitals, which aren't counted, often outweigh it.", "At W and Fe, a coarser mesh of k-points may change the gradient by up to a quarter, or by 0.04 × 10²¹ V/m² where it is small."]}, "run_times": {"this_property": ["r²SCAN single point with electric field gradients, 2 runs (4 atoms, spin-polarised): 37 s (8,192 k-points) and 77 s (21,296 k-points) on 16 vCPUs (AMD EPYC).", "r²SCAN single point (4 atoms, 4,212 k-points, spin-polarised): 2.2 min on 4 vCPUs (Intel Xeon).", "Together these used 39 vCPU-minutes."]}}